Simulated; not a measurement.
{"formula": "NaC3H2O3N3·H2O", "space_group": "P-1", "property": "spin–orbit splittings at the band edges", "method": {"name": "r²SCAN with spin–orbit coupling", "program": "dft", "known_error": "In our tests on 11 semiconductors with no atom heavier than tellurium, r²SCAN's split-off energies were typically 5% under the measured ones (in Carrier and Wei, arXiv:cond-mat/0403409), while its gaps are usually too narrow, and its spin splittings have had only one test against measurement (Sakano et al., arXiv:1205.3005)."}, "notes": ["The bands, and so the gap, were made self-consistent with spin–orbit coupling, with no atom moved.", "The crystal has an inversion, which with time reversal keeps every level twofold, so no band's spins are split.", "Coordinates of k are in the reciprocal axes of the conventional cell.", "The remaining notes are on the crystal's structure and ground state.", "The gap in r²SCAN+rVV10 is typically 20 to 30% too narrow, by our tests."], "values": {"r²SCAN_gap_without_the_coupling_eV": 5.17, "r²SCAN_gap_with_the_coupling_eV": 5.17, "valence_top_at": "near k = (0.14, 0.17, 0)", "conduction_bottom_at": "near k = (0.01, 0.29, −0.12)", "valence_spin_splitting_meV": 0, "valence_spin_splitting_coefficient_α_eV_Å": 0, "conduction_spin_splitting_meV": 0, "conduction_spin_splitting_coefficient_α_eV_Å": 0}, "measured": ["Measured: optical gap 5.06 eV (powder, UV/Vis absorption edge)."], "structure": {"cell": {"a": 3.474, "b": 9.087, "c": 9.129, "alpha": 91.43, "beta": 100.48, "gamma": 91.43}, "sites": [["Na", "2i", 0.1708, 0.3786, 0.3697], ["C", "2i", 0.1945, 0.9934, 0.3028], ["C", "2i", 0.2491, 0.7309, 0.3431], ["C", "2i", 0.3859, 0.8227, 0.1233], ["O", "2i", 0.1244, 0.1184, 0.346], ["O", "2i", 0.2297, 0.6328, 0.4349], ["O", "2i", 0.3999, 0.5825, 0.7946], ["O", "2i", 0.492, 0.8097, 0.0009], ["N", "2i", 0.1613, 0.8726, 0.3852], ["N", "2i", 0.3094, 0.9644, 0.1712], ["N", "2i", 0.3528, 0.7078, 0.2104], ["H", "2i", 0.0749, 0.8839, 0.4869], ["H", "2i", 0.3633, 0.0515, 0.1059], ["H", "2i", 0.4831, 0.4821, 0.8189], ["H", "2i", 0.451, 0.6443, 0.8854]], "relaxed_in": "r²SCAN+rVV10", "starting_structure": "a measured one from the Crystallography Open Database"}, "ground_state": {"method": "r²SCAN+rVV10", "program": "dft", "energy_above_hull_meV_per_atom": 5, "magnetic_order": "none"}, "notes_on_the_results": {"notes": ["Without the coupling, neither edge is a threefold level that lies clear of the other bands, so no split-off energy is given.", "The remaining notes are on the crystal's structure and ground state.", "Its volume ends 5% smaller than in the measured structure from which it began. The calculation leaves out thermal and zero-point expansion."]}, "run_times": {"this_property": ["r²SCAN single point, 2 runs (30 atoms): 7 s (40 k-points) and 12 s (144 k-points) on 16 vCPUs (AMD EPYC).", "r²SCAN single point with band energies, 2 runs (30 atoms, 40 k-points): 12 s (bands at 45 k-points) and 25 s (bands at 102 k-points) on 16 vCPUs (AMD EPYC).", "r²SCAN+SOC single point with band energies (30 atoms, 40 k-points, with a search for the band edges over many further k-points): 21 s on 16 vCPUs (AMD EPYC).", "Together these used 21 vCPU-minutes."]}}